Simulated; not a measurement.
{"formula": "AgAsSe2", "space_group": "R-3m", "property": "band gap under pressure", "method": {"name": "r²SCAN, from cells of slightly less and more volume with the shape and atoms relaxed, at 0 K", "program": "dft", "known_error": "In our tests of r²SCAN on nine mostly stiff crystals without moments, the gap's dE/d ln V was on average 1.0 eV from the measured one and its dE/dP 7 meV per GPa, though a soft crystal's error per GPa can be many times that."}, "notes": ["The remaining notes are on the crystal's structure and ground state.", "A real form can lie above another if it is made at high pressure or temperature. DFT can also misrank two forms, as r²SCAN puts rutile above anatase, and hcp Co above bcc.", "r²SCAN puts Cu's and Ag's filled d levels too high, so such a compound's gap is typically 0.6 to 1.1 eV too narrow, and can close."], "caution": "Some of these results are doubtful; see the notes after them.", "values": {"gap_slope_with_pressure_meV_per_GPa": -17.8, "gap_slope_with_log_volume_eV": 1.26, "least_direct_gap_slope_with_log_volume_eV": -0.66, "hydrostatic_bulk_modulus_GPa": 70.8}, "structure": {"cell": {"a": 3.893, "c": 19.609}, "sites": [["Ag", "3a", 0, 0, 0], ["As", "3b", 0, 0, 0.5], ["Se", "6c", 0, 0, 0.2455]], "relaxed_in": "r²SCAN", "starting_structure": "a measured one from the Crystallography Open Database"}, "ground_state": {"method": "r²SCAN", "program": "dft", "energy_above_hull_meV_per_atom": 69, "band_gap_eV": 0.11, "magnetic_order": "none"}, "notes_on_the_results": {"notes": ["With 1% less and more volume (steps of 0.01 in ln V), and the shape and atoms relaxed, the pressure changes by +0.72 and −0.69 GPa, which is a bulk modulus of 70.8 GPa. Each 1% of volume changes a by 0.29% and c by 0.43%.", "The r²SCAN gap changes by −13 meV when squeezed and by +12 meV when stretched, so dE/d ln V is 1.26 eV and dE/dP is −17.8 meV per GPa.", "The least direct gap changes by +7 meV when squeezed and by −6 meV when stretched, so its dE/d ln V is −0.66 eV and its dE/dP is 9.3 meV per GPa.", "A slope of under 1 eV in the volume is within the method's error, so even its sign is unsure.", "The remaining notes are on the crystal's structure and ground state.", "The crystal lies 69 meV per atom above another structure of this formula, one built by analogy with a form of AgAsS₂, in space group R-3."]}, "run_times": {"this_property": ["r²SCAN relaxation in a fixed cell, 5 runs (4 atoms, 500 k-points): from 8 s (1 step) to 12 s (3 steps) on 4 vCPUs (AMD EPYC), summing to 49 s.", "r²SCAN single point with band energies, 3 runs (4 atoms, 256 k-points, bands at 159 k-points): 8 s each on 4 vCPUs (AMD EPYC), summing to 24 s.", "Together these used 4.9 vCPU-minutes."]}}